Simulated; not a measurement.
{"formula": "Na6CdCl8", "space_group": "Fm-3m", "property": "point defect", "of": {"defect": "Y on Cd's site"}, "method": {"name": "r²SCAN supercell at one k-point, searched from several starting structures in PBEsol, corrected for its size, and set against HSE06's band edges", "program": "VASP 6.6.1, with our DFT code for the band edges and the permittivity, and pydefect 0.10.1 for the correction"}, "notes": ["Only the nearest neighbours are listed, so longer bonds may be left out.", "The remaining notes are on the crystal's structure and ground state.", "The gap of a halide in r²SCAN is typically 25 to 35% too narrow, by our tests."], "caution": "Some of these results are doubtful; see the notes after them.", "structure": {"cell": {"a": 11.217}, "sites": [["Na", "24d", 0, 0.25, 0.25], ["Cd", "4a", 0, 0, 0], ["Cl", "8c", 0.25, 0.25, 0.25], ["Cl", "24e", 0.2361, 0, 0]], "relaxed_in": "r²SCAN", "starting_structure": "a calculated one from the Materials Project"}, "values": {"stable_charges": null, "transition_levels": null, "formation_energy_with_fermi_level_at_valence_band_top_eV": null, "formation_energy_with_fermi_level_in_mid_gap_eV": null}, "ground_state": {"method": "r²SCAN", "program": "our DFT code", "energy_above_hull_meV_per_atom": 0, "magnetic_order": "none"}, "notes_on_the_results": {"notes": ["Charges from +1 to −3 were calculated, in a supercell of 60 atoms whose images lie 11.2 Å apart. There, at one mean-value k-point, away from Γ, VASP relaxed 16 defect structures with PBEsol, and then, with r²SCAN, the best at each charge that the defect held. A relaxation stops, often at its first step in the second functional, once it is predicted to gain under 4 meV more in the first or 8 meV in the second, and that gain is counted. One that runs out of steps may have up to 50 meV left. The size correction (after Kumagai and Oba) uses a static permittivity of 5.4.", "The band edges are HSE06's, by our DFT code, 5.6 eV apart. Aligned by the mean electrostatic potential, HSE06's valence-band top lies 0.55 eV below r²SCAN's, and its conduction-band bottom 0.19 eV above r²SCAN's, whose gap is 4.86 eV with the supercell's settings. Unless it is said below, a deep level stays put while those edges move, so its depth changes by that edge's shift.", "The defect's levels aren't settled, since at a charge of −3 the whole cell rearranged. Started from the same rearrangement, the perfect supercell gains nothing that matters in PBEsol, so the rearrangement is the defect's own, and reaches too far for this cell.", "The study goes on without counting those runs of the defect, so none of the numbers below is settled. That leaves no calculated state at a charge of −3, though one there may be stable. It may lie far lower, so any formation energy below may be far too high, and any charge beyond those that were calculated is a guess. As the Fermi level rises through the gap, the defect's charge goes from +1 to 0, then −1. (+1/0) lies 4.14 eV above the valence-band top and 1.46 eV below the conduction-band bottom: its electron traps itself on a single Cd (one with 6 Cl neighbours). That comes from the closed shell's own orbital, counted from the band edge, which avoids the self-interaction that spreads such a carrier. This level moves with that edge, so HSE06's shift is no part of its depth. (0/−1) isn't settled: it comes out 5.45 eV above the valence-band top and 0.15 eV below the conduction-band bottom, but would move towards the trapped electron's level by as much as that one is too deep. The crossing (+1/−1) doesn't depend on that, and lies 4.80 eV above the valence-band top. A missing state could only deepen the donor level.", "At a charge of +1, it has 6 Cl at 2.62 to 2.66 Å, where Cd had 6 Cl at 2.65 Å. At a charge of −1, it has 6 Cl at 2.60 to 2.65 Å, where Cd had 6 Cl at 2.65 Å. At a charge of 0 the defect has the trapped electron. 53% of its orbital is on one Cd, with 46% in all on six Cl nearby. The Cd's 6 bonds to Cl, of 2.66 Å, lengthen by 0.29 Å.", "Formation energy, not settled: −0.38 eV with the Fermi level in mid-gap (−3.18 eV at the valence-band top and 0.82 eV at the conduction-band bottom), under the conditions of growth that favour the defect most, with chemical potentials, counted from the elements at 0 K, of −4.29 eV for Y and 0.00 eV for Cd, in equilibrium with elemental Cd, solid NaCl from the Materials Project and solid Na₃YCl₆ (structure by analogy). Where the energy is below zero, the defect would form until it had moved the Fermi level.", "At a charge of 0 the defect can capture a hole from the valence-band top, which frees 4.14 eV. Its luminescence isn't settled, since its levels aren't, so these numbers are only for information. The atoms then move, by 4.5 amu^½ Å in mass-weighted distance, and give 1.66 eV to phonons, so the emission peaks at 2.49 eV. Of that relaxation, 0.37 eV is the correction for the cell's size, mostly for the ions' polarisation beyond it. The motion and its forces are only those within the cell. By the forces that set off that motion, the phonons' mean energy is 20 meV, and so the Huang–Rhys factor is 82. That makes the band 0.43 eV wide at half its height in the cold, and 0.71 eV at 300 K. The two states' parabolas cross 0.93 eV up, which is the classical barrier to capture without light. Any error in HSE06's gap passes into these energies.", "At a charge of −3 at least one starting structure didn't settle, or rearranged the whole cell, and is left out.", "These further numbers aren't settled. A state at a charge of −3 isn't counted, since the whole cell rearranged. If it is counted, then by r²SCAN's own states, at +1, 0, −1, −2 and −3, without the trapped one, the uncounted state at a charge of −3 misses being stable by 0.03 eV."], "on_the_method": {"known_error": "Twenty donors' levels were 0.15 eV from measured ones on average, but the seven deeper than 0.1 eV were 0.4 off and the worst 1.4; formation energies were 0.5 eV off for Schottky and Frenkel pairs, nearly all in halides, and a like calculation of neutral oxygen vacancies was 0.8 eV off."}}, "run_times": {"this_property": ["Our DFT code, r²SCAN single point (15 atoms, 3×3×3 k-mesh): 8 s on 4 vCPUs (AMD EPYC).", "Our DFT code, HSE06 single point (15 atoms, 16 k-points): 18 s on 16 vCPUs (AMD EPYC).", "Our DFT code, r²SCAN single point with band energies (15 atoms, 4×4×4 k-mesh, bands at 4 k-points): 8 s on 4 vCPUs (AMD EPYC).", "Our DFT code, r²SCAN DFPT Γ-point phonons, permittivity and Born charges with their ground state (15 atoms, 3×3×3 k-mesh, further k-points of its own for the field's response): 25 s on 16 vCPUs (AMD EPYC).", "pydefect, finite-size charge corrections, 21 runs: 2 to 3 s each on 4 vCPUs, summing to 51 s.", "Its runs, timed or not, include those on the perfect crystal, and any on an element, but not those behind its hull of competing phases."]}}